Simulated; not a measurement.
{"formula": "V5WAl2", "space_group": "P-4m2", "property": "electric field gradients and quadrupole couplings", "method": {"name": "r²SCAN", "program": "dft", "known_error": "In our tests on 74 crystals, none a known magnet or with a U, 83 quadrupole couplings lay typically 10% from the measured ones, but small ones can be far off, and in four salts with nearly degenerate d orbitals Fe's Mössbauer splittings were mostly 1.6 to 3 times too large."}, "notes": ["The gradients are for atoms at rest. Vzz is the tensor's principal value of largest size. A coupling is the size of eQVzz/h, for the isotope's tabulated quadrupole moment Q (Stone, IAEA, INDC(NDS)-0833, 2021). A site's number counts its element's sites in the structure's order.", "Spin–orbit coupling is left out, which can move the gradients at and beside W. In our tests it moved some heavy elements' by next to nothing, and Bi's in Bi₂Se₃ by over half.", "We haven't compared a gradient at W with measurement, so the known error doesn't cover it.", "The gradients are those of the magnetic state, whose order, uneven filling of the orbitals or slight distortion can give a site a gradient or an asymmetry that the structure's symmetry forbids. Where it makes a site's atoms differ, the largest is given. An NQR line leaves out the hyperfine field of that order, which would split it.", "The remaining notes are on the crystal's structure and ground state.", "r²SCAN can give a metal moments that are too large, or that the real one lacks, and can choose the wrong order."], "caution": "Some of these results are doubtful; see the notes after them.", "structure": {"cell": {"a": 4.753, "c": 4.965}, "sites": [["V", "1a", 0, 0, 0], ["V", "4k", 0.2384, 0.5, 0.2616], ["W", "1d", 0, 0, 0.5], ["Al", "2g", 0, 0.5, 0.7599]], "relaxed_in": "r²SCAN", "starting_structure": "a calculated one from the Open Quantum Materials Database"}, "values": {"sites": {"V1": {"Vzz_1e21_V_per_m2": -1.55, "asymmetry": 0.0, "isotope": "51V", "quadrupole_coupling_size_MHz": 1.95, "highest_NQR_line_MHz": 0.418}, "V2": {"Vzz_1e21_V_per_m2": 5.04, "asymmetry": 0.47, "isotope": "51V", "quadrupole_coupling_size_MHz": 6.34, "highest_NQR_line_MHz": 1.33}, "W": {"Vzz_1e21_V_per_m2": 15.0, "asymmetry": 0.0}, "Al": {"Vzz_1e21_V_per_m2": -0.66, "asymmetry": 0.65, "Vzz_axis": "at right angles to c", "isotope": "27Al", "quadrupole_coupling_size_MHz": 2.34, "highest_NQR_line_MHz": 0.657}}}, "ground_state": {"method": "r²SCAN", "program": "dft", "energy_above_hull_meV_per_atom": 84, "magnetic_order": "antiferromagnetic"}, "notes_on_the_results": {"notes": ["By Löwdin's projections, Al's p orbital along the axis of Vzz holds 0.92 electrons, and the two across it 0.92 each on average. These counts move charge from anions to cations, so they compare only between sites with like neighbours, and to about 0.03 electron. In our tests an imbalance of under 0.2 electron followed the gradient poorly.", "At V1, V2 and W, a coarser mesh of k-points may change the gradient by up to a quarter, or by 0.04 × 10²¹ V/m² where it is small."]}, "run_times": {"this_property": ["r²SCAN single point with electric field gradients, 2 runs (16 atoms, spin-polarised): 46 s (384 k-points) and 66 s (882 k-points) on 16 vCPUs (AMD EPYC).", "r²SCAN single point (16 atoms, 384 k-points, spin-polarised): 48 s on 16 vCPUs (AMD EPYC).", "Together these used 43 vCPU-minutes."]}}